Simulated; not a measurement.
{"formula": "AgGaS2", "space_group": "I-42d", "property": "phonon-limited carrier mobility", "of": {"carriers": "holes"}, "method": {"name": "Iterated Boltzmann equation with all phonons and electron–phonon matrix elements in PBEsol at the structure given, dipoles and quadrupoles included, on bands that our own script fitted to HSE06's, with spin–orbit coupling in the bands but not in the permittivities", "program": "ABINIT 10.8.3, and our DFT code for HSE06's bands", "known_error": "It leaves out defects, dopants and two-phonon scattering, and in our tests on ten mobilities it gave 0.7 to 3.2 times the measured value, and typically 1.7 times."}, "notes": ["The conductivity mass is the harmonic mean over three axes.", "Values without an axis are means over directions.", "The acoustic phonons' share is that of the resistivity's mean over directions, on the coarser mesh of wavevectors.", "The remaining notes are on the crystal's structure and ground state.", "r²SCAN puts Cu's and Ag's filled d levels too high, so such a compound's gap is typically 0.6 to 1.1 eV too narrow, and can close."], "caution": "Some of these results are doubtful; see the notes after them.", "structure": {"cell": {"a": 5.758, "c": 10.384}, "sites": [["Ag", "4a", 0, 0, 0], ["Ga", "4b", 0, 0, 0.5], ["S", "8d", 0.2894, 0.25, 0.125]], "relaxed_in": "r²SCAN", "starting_structure": "a measured one from the Crystallography Open Database"}, "values": {"drift_mobility_300K_cm2_per_V_s": 37, "drift_mobility_by_axis_300K_cm2_per_V_s": {"a": 29, "c": 53}, "weighted_mobility_300K_cm2_per_V_s": 42, "diffusion_coefficient_300K_cm2_per_s": 0.96, "momentum_relaxation_time_300K_fs": 21, "acoustic_branches_share_of_resistance_to_nearest_5_percent": 5, "conductivity_mass_300K_in_electron_masses": 1.0, "conductivity_mass_by_axis_300K_in_electron_masses": {"a": 1.3, "c": 0.71}, "density_of_states_mass_of_all_valleys_300K_in_electron_masses": 1.1, "effective_density_of_states_300K_1e19_per_cm3": 2.8, "modelled_seebeck_coefficient_at_1e18_per_cm3_300K_microvolt_per_K": 470, "modelled_highest_power_factor_300K_microwatt_per_cm_K2": 6.0, "electronic_permittivity": 6.0, "static_permittivity": 9.0, "highest_phonon_energy_meV": 48}, "measured": ["The measured static permittivity is 8.41, a mean over directions (quoted by Petousis et al., Scientific Data, 2017).", "The measured electronic permittivity is 5.7, a mean over directions (quoted by Ghosh et al., arXiv:2401.16805, 2024).", "A static permittivity can change greatly with temperature where a phonon is soft."], "ground_state": {"method": "r²SCAN", "program": "our DFT code", "energy_above_hull_meV_per_atom": 0, "magnetic_order": "none"}, "notes_on_the_results": {"notes": ["The power factor isn't converged with the carriers' mesh of wavevectors.", "The holes lie in one valley at Γ. The band's next maximum is 0.23 eV further from the gap, in four valleys near k = (0.58, 0, 0) in the cell's reciprocal vectors. The valleys' places and number are PBEsol's.", "The permittivities are PBEsol's, with its gap widened by 1.29 eV, as much as HSE06 widens it between PBEsol's edges. 1/ε∞ − 1/ε₀, together with the polar phonons' energy, sets how strongly those of long wavelength scatter. At shorter wavelengths the scattering keeps more of PBEsol's own screening.", "The Seebeck coefficient and the power factor are from a model with these carriers alone, in which the conductivity is a power of the energy, fitted to the Boltzmann equation's solution. The power factor is the highest within the doping that the model covers, at about 4 × 10¹⁹ per cm³. The model leaves out scattering by dopants, screening by their carriers, and phonon drag. In our tests on 19 samples of seven crystals, within the doping that it covers, it gave 0.3 to 1.4 times the measured Seebeck coefficients, and typically 0.8 times. It gave 1.2 to 6 times four measured power factors. With a third as many wavevectors the power factor is 34% higher, so it isn't converged and is probably too high.", "With PBEsol's own bands (conductivity mass 0.92 mₑ) and electronic permittivity (7.3), the mobility would be about 1.3 times as high. With a third as many wavevectors for the carriers, the mobility is 6% higher. That is for the mean. The coarser mesh gives 29 in the basal plane and 60 along c."]}, "run_times": {"this_property": ["ABINIT, PBEsol search for band valleys with its ground state (8 atoms, bands with spin–orbit coupling): 41 min on 32 vCPUs (AMD EPYC).", "ABINIT, PBEsol DFPT electron–phonon coupling with its ground state and iterative Boltzmann mobilities (8 atoms, 3×3×3 q-mesh, k-meshes up to 20×20×20 near the band edge, bands with spin–orbit coupling): 5.2 h on 60 vCPUs (AMD EPYC)."]}}